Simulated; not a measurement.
{"subject": "AlSb with C on 3.12% of the Al sites (5.4×10²⁰ cm⁻³)", "series": ["Dopants on 3.12% of the Al sites of AlSb (5.4×10²⁰ cm⁻³)", "C on Al in AlSb"], "host": {"name": "AlSb", "space_group": "F-43m", "conventional_vectors_ang": {"a": [6.158, 0.0, 0.0], "b": [0.0, 0.0, 6.158], "c": [0.0, -6.158, 0.0]}, "about": "Its lattice was relaxed beforehand in our DFT code, with r²SCAN+rVV10.", "conduction_edge_at": "0.88 of the way from Γ to X", "valence_edge_at": "Γ"}, "cell": {"about": "One neutral dopant in a periodic cell with the undoped lattice, so the dopants form an ordered array, all of them substitutional, with no pairs, clusters or compensating defects. It doesn't show whether so much can be dissolved, or how much of it would be active in a real sample. In particular, one neutral dopant can't form a negative DX centre by taking another's electron.", "formula": "Al31Sb32C", "nearest_dopants_apart_ang": 12.3, "vectors_ang": [[12.316, 0.0, 0.0], [0.0, 12.316, 0.0], [0.0, 0.0, 12.316]]}, "structure": {"method": "r²SCAN in VASP 6.6.1 (our patched build), on a k-mesh of 3×3×3, through Γ, with our own optimiser. PBEsol first relaxed 6 starts with no symmetry in a cell of 64 atoms: the dopant on its site, with its neighbours moved out or in, with a bond broken in either of two ways, and shaken. r²SCAN then relaxed the lowest few there, each with the symmetry that it nearly had, and the best once more with no symmetry and a bond stretched. A form with less symmetry is taken only if it's lower by about 0.03 eV. In r²SCAN, a dopant whose valence differs from the replaced atom's began with a moment, and unless one is given lost it, or was lower without it. A hybrid's own relaxation, which wasn't run, might trap a carrier that this leaves free.", "site": "Al site, beside 4 Sb", "point_group": "-43m", "keeps_the_site's_symmetry": true, "dopant's_move_ang": 0.0, "bonds_ang": ["Sb 2.354", "Sb 2.354", "Sb 2.354", "Sb 2.354"], "the_replaced_atom's_bonds_ang": ["Sb 2.667", "Sb 2.667", "Sb 2.667", "Sb 2.667"], "atoms_near_the_dopant_ang": ["C 0.000 0.000 0.000", "Sb 1.359 -1.359 -1.359", "Sb 1.359 1.359 1.359", "Sb -1.359 -1.359 1.359", "Sb -1.359 1.359 -1.359"]}, "lattice_strain": {"method": "r²SCAN in VASP 6.6.1 (our patched build): the doped cell's stress, less the undoped cell's and corrected for the plane waves' cutoff and the forces left on its atoms, over the host's stiffness. This is the strain that would free the cell, to first order, averaged over the dopant's orientations. It includes the free carriers' own effect. The bands below are at the undoped lattice, and the gap's further change is the undoped host's under this strain, in r²SCAN.", "known_error": "Against measured lattices, for 17 dopants in Si, Ge, diamond, GaAs, GaSb and two oxides, the median error in the strain over the dopants' density was 0.25 Å³, or 9%, with every sign right, which passed our check. In those oxides, Nb's in SrTiO₃ was 1% too large, and Sn's in In₂O₃ 37% too small. It has no layered host.", "mean_linear_strain_percent": -0.46, "linear_strain_over_the_dopants'_density_ang3": -8.6, "gap's_further_change_eV": -0.019}, "bands": {"method": "Each method is a self-consistent run in VASP 6.6.1 (our patched build) on the structure above, with a Gaussian smearing of 0.08 eV and no spin–orbit coupling. Our own script unfolds its orbitals by projecting them on the host's Bloch states. A doped cell's band edge is where most of the weight of the host's edge state has gone, so the dopant's own states may lie in the gap beyond it. Where the dopant splits degenerate states, an edge or valley is the mean of those that fold onto one k-point of the cell. Changes are from the same cell with no dopant, and an edge's own shift is against the mean potential at the cores of the host's atoms beyond the dopant's neighbours. A share on an atom is that of the weight within all the atoms' spheres. Carriers count as free where over half of their orbital (or 35%, if that gives a whole number of them) lies on the host's few states nearest the edge, or nearly all on its nearest dozen, and the edge itself holds some. Two filled orbitals that share one such state evenly count as one. The plane waves reach 430 eV, with the PAW files Al_GW, C_GW and Sb_GW. Levels are from the doped cell's valence edge, and their ranges are over the k-points that were run. The dopant's own are the states with over a quarter of their weight on it, within the energies that were looked at.", "known_error": "Which of a dopant's carriers are bound, and its own levels, weren't checked against measurements, and one dopant in a cell can't be a mixture of charge states. Mo on 6.25% of In₂O₃'s In sites has no free electrons here in HSE06, though measured Mo-doped films have 2 to 5×10²⁰ cm⁻³. In our tests on F in ZnO and Al in Si, a cutoff of 620 eV with finer grids moved the meta-GGAs' change of gap, Fermi level and mass by at most 1%. For Al in 54 atoms of Si, a finer k-mesh moved HSE06's by 3%, 1% and under 1%. The array's shape matters. For 147 dopants in two shapes of cell, scaled to one concentration, r²SCAN's change of gap differed by a median of 0.012 eV (28% of it), and for one in ten by over 0.04 eV, or more than its own size.", "HSE06, a screened hybrid": {"k_mesh": "2×2×2, shifted off Γ", "spin": "It was started with a moment, and the array's moments are all parallel. An edge's level is the two spins' mean.", "outcome": "It gives no free carriers.", "moment_bohr_magnetons": {"cell": 1.0, "in_the_dopant's_sphere": 0.1, "in_its_neighbours'": 0.28}, "undoped_gap_eV": 1.739, "gap_change_eV": -0.016, "conduction_edge": {"shift_eV": -0.005, "weight_kept_percent": 78, "on_the_dopant_percent": 3.6, "split_in_the_majority_spin_between": [{"shift_eV": -0.028, "weight_percent": 78}, {"shift_eV": 0.163, "weight_percent": 15}], "minority_spin_over_majority_eV": 0.046}, "valence_edge": {"shift_eV": 0.011, "weight_kept_percent": 97, "on_the_dopant_percent": 0.6, "minority_spin_over_majority_eV": 0.013}, "gap_between_the_cell's_filled_and_empty_bands_at_the_k_points_run_eV": -0.02, "next_valleys": [{"band": "conduction", "at": "L", "from_the_edge_when_undoped_eV": 0.191, "change_eV": 0.02}, {"band": "conduction", "at": "Γ", "from_the_edge_when_undoped_eV": 0.527, "change_eV": -0.003}], "impurity_bands_in_the_gap": [{"spin": "majority", "range_at_its_few_k_points_eV": [0.27, 0.74], "on_the_dopant_percent": 16, "on_its_neighbours_percent": 47, "can_hold_electrons": 1}, {"spin": "minority", "range_at_its_few_k_points_eV": [0.72, 1.19], "on_the_dopant_percent": 16, "on_its_neighbours_percent": 44, "can_hold_electrons": 1}], "energies_looked_at_eV": [-1.1, 3.1], "notes": ["The cell's own gap is negative, as its filled and empty bands overlap.", "Its k-mesh is too coarse to give a wide band's mean level or filling, and may part one such band into several entries."]}, "r²SCAN, a meta-GGA": {"k_mesh": "6×6×6, shifted off Γ", "spin": "It was started with a moment, and lost it.", "outcome": "It gives no free carriers to the host's bands. The Fermi level lies in a partly filled band of the dopant's own making.", "undoped_gap_eV": 1.469, "gap_change_eV": -0.022, "conduction_edge": {"shift_eV": -0.013, "weight_kept_percent": 79, "on_the_dopant_percent": 4.6, "split_between": [{"shift_eV": -0.014, "weight_percent": 79}, {"shift_eV": 0.17, "weight_percent": 14}]}, "valence_edge": {"shift_eV": 0.01, "weight_kept_percent": 97, "on_the_dopant_percent": 0.6}, "next_valleys": [{"band": "conduction", "at": "L", "from_the_edge_when_undoped_eV": 0.229, "change_eV": 0.016}, {"band": "conduction", "at": "Γ", "from_the_edge_when_undoped_eV": 0.626, "change_eV": -0.033}], "impurity_bands_in_the_gap": [{"mean_eV": 0.66, "range_eV": [0.27, 0.75], "filled_percent": 53, "on_the_dopant_percent": 16, "on_its_neighbours_percent": 46, "can_hold_electrons": 2}], "energies_looked_at_eV": [-1.2, 2.4], "notes": ["It may also have a state with a moment, as another method does. Their energies weren't compared."]}, "TASK, a meta-GGA made for band gaps": {"k_mesh": "6×6×6, shifted off Γ", "spin": "It was started with a moment, and the array's moments are all parallel. An edge's level is the two spins' mean.", "outcome": "It gives no free carriers to the host's bands. The Fermi level lies in a partly filled band of the dopant's own making.", "moment_bohr_magnetons": {"cell": 0.84, "in_the_dopant's_sphere": 0.11, "in_its_neighbours'": 0.26}, "undoped_gap_eV": 2.083, "gap_change_eV": -0.076, "conduction_edge": {"shift_eV": -0.057, "weight_kept_percent": 59, "on_the_dopant_percent": 8.2, "split_in_the_majority_spin_between": [{"shift_eV": -0.095, "weight_percent": 59}, {"shift_eV": 0.15, "weight_percent": 33}], "minority_spin_over_majority_eV": 0.076}, "valence_edge": {"shift_eV": 0.019, "weight_kept_percent": 97, "on_the_dopant_percent": 0.6, "minority_spin_over_majority_eV": 0.016}, "next_valleys": [{"band": "conduction", "at": "L", "from_the_edge_when_undoped_eV": 0.373, "change_eV": 0.007}, {"band": "conduction", "at": "Γ", "from_the_edge_when_undoped_eV": 0.956, "change_eV": -0.094}], "impurity_bands_in_the_gap": [{"spin": "majority", "mean_eV": 0.8, "range_eV": [0.46, 0.88], "filled_percent": 92, "on_the_dopant_percent": 17, "on_its_neighbours_percent": 50, "can_hold_electrons": 1}, {"spin": "minority", "mean_eV": 1.08, "range_eV": [0.75, 1.16], "filled_percent": 8, "on_the_dopant_percent": 17, "on_its_neighbours_percent": 50, "can_hold_electrons": 1}], "energies_looked_at_eV": [-1.1, 3.0]}, "LAK, a meta-GGA made for gaps and bonding": {"k_mesh": "6×6×6, shifted off Γ", "spin": "It was started with a moment, and the array's moments are all parallel. An edge's level is the two spins' mean.", "outcome": "It gives no free carriers.", "moment_bohr_magnetons": {"cell": 0.87, "in_the_dopant's_sphere": 0.09, "in_its_neighbours'": 0.3}, "undoped_gap_eV": 1.645, "gap_change_eV": -0.022, "conduction_edge": {"shift_eV": -0.015, "weight_kept_percent": 70, "on_the_dopant_percent": 5.1, "split_in_the_majority_spin_between": [{"shift_eV": -0.036, "weight_percent": 69}, {"shift_eV": 0.124, "weight_percent": 23}], "minority_spin_over_majority_eV": 0.042}, "valence_edge": {"shift_eV": 0.008, "weight_kept_percent": 97, "on_the_dopant_percent": 0.6, "minority_spin_over_majority_eV": 0.016}, "gap_between_the_cell's_filled_and_empty_bands_at_the_k_points_run_eV": -0.128, "next_valleys": [{"band": "conduction", "at": "L", "from_the_edge_when_undoped_eV": 0.216, "change_eV": 0.021}, {"band": "conduction", "at": "Γ", "from_the_edge_when_undoped_eV": 0.705, "change_eV": -0.065}], "impurity_bands_in_the_gap": [{"spin": "majority", "mean_eV": 0.63, "range_eV": [0.26, 0.71], "filled_percent": 94, "on_the_dopant_percent": 16, "on_its_neighbours_percent": 49, "can_hold_electrons": 1}, {"spin": "minority", "mean_eV": 0.95, "range_eV": [0.58, 1.05], "filled_percent": 6, "on_the_dopant_percent": 16, "on_its_neighbours_percent": 47, "can_hold_electrons": 1}], "energies_looked_at_eV": [-1.1, 2.5], "notes": ["The cell's own gap is negative, as its filled and empty bands overlap."]}, "agreement": "The methods agree on the number of free carriers. At the undoped lattice the gap narrows in HSE06, r²SCAN, TASK and LAK."}, "run_times": ["PBEsol relaxation of a doped cell in VASP, 6 runs (64 atoms): 350 to 645 s each on 8 vCPUs (AMD EPYC, Intel Xeon).", "r²SCAN relaxation of a doped cell in VASP, 3 runs (64 atoms): 385 to 2,592 s each on 32 vCPUs (AMD EPYC, Intel Xeon).", "r²SCAN bands of the doped cell in VASP, 2 runs (64 atoms): 1,167 to 1,438 s each on 32 vCPUs (AMD EPYC).", "r²SCAN stress of the doped cell in VASP (64 atoms): 3,465 s on 32 vCPUs (AMD EPYC).", "r²SCAN stress of the undoped cell in VASP (64 atoms): 745 s on 16 vCPUs (AMD EPYC).", "r²SCAN bands of the undoped cell in VASP (64 atoms): 622 s on 32 vCPUs (Intel Xeon).", "TASK bands of the doped cell in VASP (64 atoms): 1,230 s on 32 vCPUs (AMD EPYC).", "TASK bands of the undoped cell in VASP (64 atoms): 1,067 s on 32 vCPUs (AMD EPYC).", "LAK bands of the doped cell in VASP (64 atoms): 1,156 s on 32 vCPUs (AMD EPYC).", "LAK bands of the undoped cell in VASP (64 atoms): 708 s on 32 vCPUs (AMD EPYC).", "HSE06 bands of the doped cell in VASP (64 atoms): 4,767 s on 32 vCPUs (AMD EPYC).", "HSE06 bands of the undoped cell in VASP (64 atoms): 2,453 s on 32 vCPUs (AMD EPYC)."]}